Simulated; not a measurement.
{"formula": "Y2BiH3", "space_group": "C2/m", "property": "Bader charges", "method": {"name": "r²SCAN, with Bader's analysis of the density", "program": "our DFT code", "known_error": "In our tests on over 100 crystals, our DFT code's and VASP's mean charges of an element differed by 0.01 e in the median, and by about 0.3 e at most, in perchlorates, where our DFT code's match a calculation with all the electrons."}, "notes": ["Sites are numbered by element in the order of the structure's list, and are given only where an element's atoms differ by 0.05 e or more.", "A Bader charge is not an oxidation state: in a salt it's usually smaller, and in an alloy it also counts how the atoms share the space.", "Our own script averages the atoms' charges, and gives any maximum of the density on a bond between two like atoms of a non-metal or metalloid to those atoms.", "The values leave out spin–orbit coupling.", "The remaining notes are on the crystal's structure and ground state.", "Without spin–orbit coupling, the gap in r²SCAN of a compound of Pb, Bi or Po can be far wider than the real one, as it is in PbTe and Bi₂Te₃.", "With spin–orbit coupling a gap in r²SCAN is usually too narrow, so it needn't be nearer the real one than the gap without."], "values": {"mean_charges_e": {"Y": 1.81, "Bi": -1.52, "H": -0.7}, "charges_of_unlike_sites_e": {"Y1": 1.78, "Y2": 1.83}, "mean_basin_volumes_Å3": {"Y": 15.5, "Bi": 39.2, "H": 8.8}}, "structure": {"cell": {"a": 14.912, "b": 3.933, "c": 7.237, "beta": 114.61}, "sites": [["Y", "4i", 0.03, 0, 0.2717], ["Y", "4i", 0.3009, 0, 0.3245], ["Bi", "4i", 0.3658, 0, 0.9546], ["H", "4i", 0.0931, 0, 0.6211], ["H", "4i", 0.1923, 0, 0.4716], ["H", "4i", 0.436, 0, 0.5905]], "relaxed_in": "r²SCAN", "starting_structure": "a calculated one from the Alexandria database"}, "ground_state": {"method": "r²SCAN", "program": "our DFT code", "energy_above_hull_meV_per_atom": 28, "magnetic_order": "none"}, "run_times": {"this_property": ["Our DFT code, r²SCAN single point with Bader charges (12 atoms, 200 k-points): 20 s on 4 vCPUs (Intel Xeon)."]}}